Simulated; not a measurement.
{"formula": "CaNiCrO(PO4)2", "space_group": "Pnma", "property": "orbital make-up of the electronic states", "method": {"name": "r²SCAN+U (U = 2.4 eV on Ni and 1 eV on Cr), with Löwdin's projections of the states", "program": "our DFT code", "known_error": "In our tests on eleven compounds of Cr to Ni, VASP's U, which acts on other orbitals than our DFT code's, gave the d states 1 to 9 points more of the valence edge, in one made the lowest empty state another band's, and moved the d states' centre up by up to 0.4 eV and the anion's p down by up to 0.6 in the five where those were compared, while another choice of orbitals often changes a share by 10 to 60% of itself."}, "notes": ["Our DFT code projects the states on free atoms' orbitals, made orthogonal by Löwdin's method, and our own script averages over energy, so counts and shares are approximate.", "A shell's centre is the mean energy of the middle 80% of its filled states, over all its element's atoms, and its marks are the means around their 10% and 90% points. Its count includes its share of the bonds, so a formally empty shell has one too.", "What a shell has below the lowest energy that is counted, as in the 2s bands of N, O and F, is left out, so its count can be short.", "Energies are from the valence-band top, and states are counted down to −12 eV. A shell may have gaps between its marks, so its centre is a mean and needn't be a level. Weight in a distant band can pull a mark far out, and the centre too.", "The U lowers the filled states of the shell that it acts on and raises the empty ones, so these figures depend on its size.", "The shares of the highest filled and the lowest empty state are means over any states that are degenerate with them. Those within 0.3 eV can differ, since a flatter band nearby can outweigh that state.", "The rest of the states lies in shells that aren't named, such as most elements' outer s, or in no orbital, as between the atoms. Most metals' empty p shells aren't projected on, so their neighbours' counts and shares take in part of that weight.", "The empty d shell of Ca is projected on for the shares, and not for the counts.", "The d shell of Ca is wide enough to take in part of the neighbours' states, so its weight in the filled states can be too high.", "The remaining notes are on the crystal's structure and ground state.", "In our tests on oxides, the gap in r²SCAN with a U missed measured ones by 0.5 eV on average, and was about as often too wide as too narrow.", "r²SCAN+U can choose the wrong magnetic order, or give one to a crystal that really has none."], "caution": "The crystal's structure or ground state is in some doubt; see the notes after the results.", "values": {"filled_shells": {"Ni 3d": {"electrons_per_atom": 8.2, "centre_eV": -2.54, "lower_mark_eV": -5.4, "upper_mark_eV": -1.0}, "Cr 3d": {"electrons_per_atom": 4.0, "centre_eV": -3.17, "lower_mark_eV": -6.4, "upper_mark_eV": -0.4}, "P 3p": {"electrons_per_atom": 1.0, "centre_eV": -5.83, "lower_mark_eV": -7.0, "upper_mark_eV": -3.0}, "O 2p": {"electrons_per_atom": 5.0, "centre_eV": -3.58, "lower_mark_eV": -6.9, "upper_mark_eV": -1.2}}, "shares_within_0.3_eV_of_the_valence_band_top_percent": {"O 2p": 49, "Cr 3d": 43, "Ni 3d": 3, "the rest": 4}, "shares_within_0.3_eV_of_the_conduction_band_bottom_percent": {"Cr 3d": 51, "O 2p": 41, "Ni 3d": 3, "P 3p": 1, "the rest": 4}, "shares_of_the_highest_filled_state_percent": {"O 2p": 53, "Cr 3d": 43, "the rest": 3}, "shares_of_the_lowest_empty_state_percent": {"Cr 3d": 55, "O 2p": 38, "P 3p": 1, "Ca 3d": 1, "the rest": 5}}, "structure": {"cell": {"a": 13.992, "b": 6.394, "c": 7.418}, "sites": [["Ca", "4c", 0.2203, 0.25, 0.1281], ["Ni", "4a", 0, 0, 0], ["Cr", "4c", 0.115, 0.25, 0.6565], ["P", "4c", 0.3043, 0.25, 0.6039], ["P", "4c", 0.44, 0.25, 0.1509], ["O", "4c", 0.0139, 0.25, 0.4983], ["O", "4c", 0.0537, 0.25, 0.8538], ["O", "4c", 0.2252, 0.25, 0.4569], ["O", "4c", 0.2407, 0.25, 0.7781], ["O", "4c", 0.4928, 0.25, 0.3311], ["O", "8d", 0.1282, 0.561, 0.6383], ["O", "8d", 0.135, 0.5525, 0.0976]], "relaxed_in": "r²SCAN+U (U = 2.4 eV on Ni and 1 eV on Cr)", "starting_structure": "a calculated one from the Materials Project"}, "ground_state": {"method": "r²SCAN+U", "program": "our DFT code", "energy_above_hull_meV_per_atom": 6, "magnetic_order": "ferrimagnetic"}, "notes_on_the_results": {"notes": ["The remaining notes are on the crystal's structure and ground state.", "The electrons with a U may settle in several states, and this is the lowest that a search found in this cell."]}, "run_times": {"this_property": ["Our DFT code, r²SCAN+U single point with density of states, 2 runs (56 atoms, 48 k-points, 288-point k-mesh for the density of states, spin-polarised): 6.8 min each on 16 vCPUs (AMD EPYC).", "Of these, the runs added for the analysis of the shells (methods run: r²SCAN+U) used 1.8 vCPU-hours.", "Of these, the runs added for the analysis of the band edges (methods run: r²SCAN+U) used 1.8 vCPU-hours.", "A calculation may also rest on runs that weren't added for it."]}}